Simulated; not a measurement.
{"formula": "ZnIn2Se4", "space_group": "R3m", "property": "band gap", "method": {"name": "HSE06, without phonons or spin–orbit coupling, but for the values that name the coupling", "program": "dft", "known_error": "In our tests on 27 semiconductors to which it gave under 1 eV, HSE06 missed the measured gap by 0.2 eV on average."}, "notes": ["The change that spin–orbit coupling makes to the gap is from HSE06 made self-consistent with it.", "In our tests on 16 gaps under 4 eV, HSE06 with the coupling was 0.2 eV narrower than measured on average, and it can be 1 eV narrower in an ionic crystal.", "Coordinates of k are in the reciprocal axes of the conventional cell."], "caution": "The crystal's structure or ground state is in some doubt; see the notes after the results.", "values": {"band_gap_eV": 0.73, "gap_type": "direct", "valence_top_at": "Γ", "conduction_bottom_at": "Γ", "least_direct_gap_eV": 0.73, "band_gap_with_spin_orbit_eV": 0.6, "least_direct_gap_with_spin_orbit_eV": 0.6}, "measured": ["Measured on ZnIn2Se4 (defect chalcopyrite, I-4): band gap 1.82 eV (298 K).", "Measured on ZnIn2Se4 (phase not stated): band gap 1.82 eV (one of three discrepant reported values).", "Measured on ZnIn2Se4 (thiogallate, I-4): band gap 1.74 eV (300 K, indirect, optical).", "Measured on ZnIn2Se4 (alloy, I-42m): smallest direct gap 1.82 eV."], "structure": {"cell": {"a": 4.037, "c": 38.808}, "sites": [["Zn", "3a", 0, 0, 0], ["In", "3a", 0, 0, 0.2303], ["In", "3a", 0, 0, 0.4565], ["Se", "3a", 0, 0, 0.0929], ["Se", "3a", 0, 0, 0.3496], ["Se", "3a", 0, 0, 0.5226], ["Se", "3a", 0, 0, 0.9318]], "relaxed_in": "r²SCAN+rVV10", "starting_structure": "a calculated one from the Alexandria database"}, "ground_state": {"method": "r²SCAN+rVV10", "program": "dft", "energy_above_hull_meV_per_atom": 66, "band_gap_eV": 0.32, "magnetic_order": "none"}, "notes_on_the_results": {"notes": ["The valence bands are as high at the zone-boundary point k = (0, 0, 1.5), to within 0.01 eV.", "The remaining notes are on the crystal's structure and ground state.", "The crystal lies 66 meV per atom above another structure of this formula, a measured one (COD 1537376) in space group I-4."]}, "run_times": {"this_property": ["HSE06 single point with band energies (7 atoms, 100 k-points, bands at 2 k-points): 48 s on 16 vCPUs (Intel Xeon).", "r²SCAN+SOC single point with band energies (7 atoms, 100 k-points, with a search for the band edges over many further k-points): 13 s on 16 vCPUs (Intel Xeon).", "HSE06+SOC single point with band energies, 2 runs (7 atoms, 100 k-points): 2.0 min (bands at 1 k-point) and 3.9 min (bands at 3 k-points) on 32 vCPUs (Intel Xeon).", "r²SCAN single point, 2 runs (7 atoms): 7 s (64 k-points) and 17 s (256 k-points) on 4 vCPUs (Intel Xeon).", "r²SCAN single point with band energies, 2 runs (7 atoms, 128 k-points): 13 s (bands at 14 k-points) and 29 s (bands at 88 k-points) on 4 vCPUs (Intel Xeon).", "Together these used 3.5 vCPU-hours."]}}